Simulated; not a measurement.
{"formula": "LaMgAgGa", "space_group": "F-43m", "property": "Bader charges", "method": {"name": "r²SCAN, with Bader's analysis of the density", "program": "our DFT code", "known_error": "In our tests on over 100 crystals, our DFT code's and VASP's mean charges of an element differed by 0.01 e in the median, and by about 0.3 e at most, in perchlorates, where our DFT code's match a calculation with all the electrons."}, "notes": ["A Bader charge is not an oxidation state: in a salt it's usually smaller, and in an alloy it also counts how the atoms share the space.", "Our own script averages the atoms' charges, and gives any maximum of the density on a bond between two like atoms of a non-metal or metalloid to those atoms.", "Electrons between the atoms, as in an electride, count as an atom's unless the density has a maximum there."], "values": {"mean_charges_e": {"La": 1.3, "Mg": 1.44, "Ag": -1.28, "Ga": -1.46}, "mean_basin_volumes_Å3": {"La": 22.8, "Mg": 8.1, "Ag": 29.8, "Ga": 31.4}}, "structure": {"cell": {"a": 7.168}, "sites": [["La", "4a", 0, 0, 0], ["Mg", "4b", 0.5, 0.5, 0.5], ["Ag", "4c", 0.25, 0.25, 0.25], ["Ga", "4d", 0.75, 0.75, 0.75]], "relaxed_in": "r²SCAN", "starting_structure": "a calculated one from the Alexandria database"}, "ground_state": {"method": "r²SCAN", "program": "our DFT code", "energy_above_hull_meV_per_atom": 64, "magnetic_order": "none"}, "run_times": {"this_property": ["Our DFT code, r²SCAN single point with Bader charges (4 atoms, 13×13×13 k-mesh): 12 s on 4 vCPUs (AMD EPYC)."]}}